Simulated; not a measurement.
{"formula": "C9H11CuNO3", "space_group": "P-1", "property": "Bader charges", "method": {"name": "r²SCAN+rVV10, with Bader's analysis of the density", "program": "our DFT code", "known_error": "In our tests on over 100 crystals, our DFT code's and VASP's mean charges of an element differed by 0.01 e in the median, and by about 0.3 e at most, in perchlorates, where our DFT code's match a calculation with all the electrons."}, "notes": ["Sites are numbered by element in the order of the structure's list, and are given only where an element's atoms differ by 0.05 e or more.", "A Bader charge is not an oxidation state: in a salt it's usually smaller, and in an alloy it also counts how the atoms share the space.", "Our own script averages the atoms' charges, and gives any maximum of the density on a bond between two like atoms of a non-metal or metalloid to those atoms.", "The remaining notes are on the crystal's structure and ground state.", "r²SCAN binds monovalent Cu in oxides too weakly against divalent Cu and the metal, by about 0.1 eV for each Cu atom in our test against measurement. So it makes Cu₂O unstable against CuO and Cu, though the real one is stable.", "Without a U, the gap in r²SCAN+rVV10 of a compound with moments on an open d shell can be several times too narrow.", "r²SCAN+rVV10 can choose the wrong magnetic order, or give one to a crystal that really has none."], "caution": "The crystal's structure or ground state is in some doubt; see the notes after the results.", "values": {"mean_charges_e": {"N": -1.33, "H": 0.06, "Cu": 1.16, "C": 0.35, "O": -1.22}, "charges_of_unlike_sites_e": {"H1": 0.01, "H2": -0.01, "H3": 0.03, "H4": 0.11, "H5": 0.07, "H6": 0.14, "H7": 0.11, "H8": 0.09, "H9": 0.02, "H10": 0.04, "H11": 0.08, "C1": 0.58, "C2": 0.0, "C3": 0.51, "C4": 0.49, "C5": -0.03, "C6": -0.03, "C7": -0.03, "C8": 1.69, "C9": -0.06, "O1": -1.15, "O2": -1.22, "O3": -1.28}, "mean_basin_volumes_Å3": {"N": 13.0, "H": 6.2, "Cu": 11.5, "C": 9.3, "O": 15.1}}, "structure": {"cell": {"a": 7.225, "b": 7.8, "c": 8.513, "alpha": 99.83, "beta": 103.74, "gamma": 95.06}, "sites": [["N", "2i", 0.2164, 0.3669, 0.4823], ["H", "2i", 0.0236, 0.9237, 0.1302], ["H", "2i", 0.1069, 0.8964, 0.8415], ["H", "2i", 0.2095, 0.1814, 0.098], ["H", "2i", 0.2365, 0.5308, 0.7033], ["H", "2i", 0.2249, 0.4799, 0.1217], ["H", "2i", 0.28, 0.8078, 0.596], ["H", "2i", 0.2681, 0.7815, 0.2979], ["H", "2i", 0.3286, 0.1093, 0.2758], ["H", "2i", 0.3042, 0.7271, 0.0041], ["H", "2i", 0.4802, 0.6187, 0.9259], ["H", "2i", 0.4597, 0.8428, 0.9159], ["Cu", "2i", 0.1385, 0.1678, 0.5772], ["C", "2i", 0.0226, 0.0478, 0.2132], ["C", "2i", 0.2035, 0.1703, 0.2228], ["C", "2i", 0.2154, 0.3501, 0.3217], ["C", "2i", 0.2378, 0.5281, 0.576], ["C", "2i", 0.2295, 0.4983, 0.2519], ["C", "2i", 0.2591, 0.6802, 0.5154], ["C", "2i", 0.2523, 0.6646, 0.3489], ["C", "2i", 0.4109, 0.1966, 0.842], ["C", "2i", 0.4509, 0.7422, -0.0099], ["O", "2i", 0.0192, 0.0154, 0.3686], ["O", "2i", 0.2655, 0.2802, 0.8064], ["O", "2i", 0.4396, 0.0702, 0.7441]], "relaxed_in": "r²SCAN+rVV10", "starting_structure": "a measured one from the Crystallography Open Database"}, "ground_state": {"method": "r²SCAN+rVV10", "program": "our DFT code", "energy_above_hull_meV_per_atom": 188, "magnetic_order": "antiferromagnetic"}, "notes_on_the_results": {"notes": ["The basins leave out 2% of the cell, where the density is under 0.001 electrons per bohr³.", "The remaining notes are on the crystal's structure and ground state.", "Its volume ends 8% smaller and its cell's a ends 6% shorter than in the measured structure from which it began. The calculation leaves out thermal and zero-point expansion."]}, "run_times": {"this_property": ["Our DFT code, r²SCAN+rVV10 single point with Bader charges (50 atoms, 96 k-points, spin-polarised): 3.0 min on 16 vCPUs (AMD EPYC)."]}}